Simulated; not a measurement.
{"formula": "ZrF4·3H2O", "space_group": "P2_1/c", "property": "band gap", "method": {"name": "HSE06, without phonons or spin–orbit coupling, but for the values that name the coupling", "program": "dft"}, "structure": {"cell": {"a": 6.767, "b": 10.172, "c": 7.671, "beta": 104.35}, "sites": [["Zr", "4e", 0.2408, 0.0419, 0.4635], ["O", "4e", 0.2632, 0.6321, 0.443], ["O", "4e", 0.2484, 0.6298, 0.7898], ["O", "4e", 0.2916, 0.245, 0.9911], ["H", "4e", 0.1171, 0.6178, 0.3907], ["H", "4e", 0.2322, 0.1951, 0.0754], ["H", "4e", 0.2697, 0.628, 0.6671], ["H", "4e", 0.2832, 0.1898, 0.8839], ["H", "4e", 0.2718, 0.7192, 0.8417], ["H", "4e", 0.3266, 0.5663, 0.3829], ["F", "4e", 0.0646, 0.6079, 0.0467], ["F", "4e", 0.1318, 0.1062, 0.2037], ["F", "4e", 0.2732, 0.087, 0.7281], ["F", "4e", 0.4833, 0.58, 0.1131]], "relaxed_in": "r²SCAN+rVV10", "starting_structure": "a calculated one from the Materials Project"}, "values": {"band_gap_eV": 7.41, "gap_type": "direct", "valence_top_at": "Γ", "conduction_bottom_at": "Γ", "least_direct_gap_eV": 7.41, "band_gap_with_spin_orbit_eV": 7.41}, "ground_state": {"method": "r²SCAN+rVV10", "program": "dft", "energy_above_hull_meV_per_atom": 0, "band_gap_eV": 5.96, "magnetic_order": "none"}, "notes_on_the_results": {"notes": ["Spin–orbit coupling doesn't change the gap in r²SCAN on this structure, and so is taken not to change HSE06's."], "on_the_method": {"known_error": "In our tests on 19 crystals other than halides to which it gave over 6 eV, HSE06 missed the measured gap, mostly an edge of absorption, by 0.65 eV on average, and was usually too narrow."}}, "run_times": {"this_property": ["HSE06 single point with band energies (56 atoms, 12 k-points, bands at 7 k-points): 42 s on 16 vCPUs (AMD EPYC).", "r²SCAN single point, 2 runs (56 atoms): 8 s (20 k-points) and 17 s (90 k-points) on 16 vCPUs (AMD EPYC).", "r²SCAN single point with band energies, 2 runs (56 atoms, 20 k-points): 11 s (bands at 15 k-points) and 20 s (bands at 65 k-points) on 16 vCPUs (AMD EPYC).", "r²SCAN+SOC single point with band energies (56 atoms, 20 k-points, with a search for the band edges over many further k-points): 34 s on 16 vCPUs (AMD EPYC).", "Together these used 35 vCPU-minutes.", "Of these, the runs added for a study of the band edges with spin–orbit coupling (methods run: r²SCAN, r²SCAN+SOC) used 24 vCPU-minutes.", "A calculation may also rest on runs that weren't added for it."]}}